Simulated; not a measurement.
{"formula": "C30H22Cl6N6Pd", "space_group": "P-1", "property": "refractive index and optical absorption", "method": {"name": "r²SCAN+rVV10 by independent particles, moved to HSE06's gap, without excitons, local fields, phonons or spin–orbit coupling", "program": "dft", "known_error": "In our tests on three crystals of molecules or rare-gas atoms the refractive index was 6 to 9% too high, partly because their relaxed cells are denser than the measured ones."}, "notes": ["The onsets rest on HSE06's gap, which is too narrow in such crystals, and leave out excitons, which lower a real edge and so take back much of that error, or reverse it. In our two tests, that gap lay 0.3 and 0.4 eV above the measured edge of absorption.", "Coordinates of k are in the reciprocal axes of the conventional cell."], "caution": "The crystal's structure or ground state is in some doubt; see the notes after the results.", "structure": {"cell": {"a": 9.086, "b": 9.36, "c": 9.585, "alpha": 78.89, "beta": 84.58, "gamma": 66.21}, "sites": [["Pd", "1a", 0, 0, 0], ["C", "2i", 0.0455, 0.8817, 0.7186], ["C", "2i", 0.0582, 0.3233, 0.6481], ["C", "2i", 0.0681, 0.5746, 0.281], ["C", "2i", 0.0926, 0.6652, 0.1508], ["C", "2i", 0.1058, 0.1728, 0.735], ["C", "2i", 0.1299, 0.7452, 0.6559], ["C", "2i", 0.1565, 0.6873, 0.8935], ["C", "2i", 0.1792, 0.6038, 0.0319], ["C", "2i", 0.2024, 0.6233, 0.7653], ["C", "2i", 0.2509, 0.3188, 0.0139], ["C", "2i", 0.2872, 0.4339, 0.0583], ["C", "2i", 0.3501, 0.1606, 0.0546], ["C", "2i", 0.4248, 0.3843, 0.1381], ["C", "2i", 0.4525, 0.839, 0.3616], ["C", "2i", 0.4822, 0.7766, 0.8288], ["N", "2i", 0.015, 0.1786, 0.8539], ["N", "2i", 0.0619, 0.8487, 0.8596], ["N", "2i", 0.4817, 0.112, 0.1325], ["H", "2i", 0.025, -0.0001, 0.3337], ["H", "2i", 0.114, 0.3518, 0.5484], ["H", "2i", 0.1303, 0.448, 0.3108], ["H", "2i", 0.1343, 0.7392, 0.5441], ["H", "2i", 0.1446, 0.3515, 0.9524], ["H", "2i", 0.201, 0.063, 0.7159], ["H", "2i", 0.2749, 0.501, 0.7579], ["H", "2i", 0.3223, 0.0688, 0.0239], ["H", "2i", 0.3758, 0.8168, 0.7651], ["H", "2i", 0.458, 0.4692, 0.1754], ["H", "2i", 0.466, 0.1173, 0.7058], ["Cl", "2i", 0.3178, 0.9977, 0.4452], ["Cl", "2i", 0.346, 0.7849, 0.2494], ["Cl", "2i", 0.4391, 0.3264, 0.511]], "relaxed_in": "r²SCAN+rVV10", "starting_structure": "a measured one from the Crystallography Open Database"}, "values": {"refractive_index_at_long_wavelengths": 1.98, "electronic_permittivity": 3.93, "refractive_index_at_589_nm": 2.27, "refractive_index_at_589_nm_by_polarisation": {"at 13° from a": 1.78, "at 35° from b": 2.09, "nearly perpendicular to the ab plane": 2.83}, "birefringence_at_long_wavelengths": 0.489, "birefringence_at_589_nm": 1.054, "abbe_number": null, "onset_of_direct_absorption_at_1_per_μm_eV": 2.47, "onset_above_band_gap_eV": 0.04, "onset_of_direct_absorption_at_10_per_μm_eV": 2.53, "direct_absorption_at_589_nm_per_μm": 0, "efficiency_of_an_ideal_solar_cell_0.5_μm_thick_by_direct_absorption_percent": 12.3}, "ground_state": {"method": "r²SCAN+rVV10", "program": "dft", "energy_above_hull_meV_per_atom": 374, "magnetic_order": "none"}, "notes_on_the_results": {"notes": ["Every transition is moved up by 0.49 eV, which makes the least direct gap 2.45 eV, as in HSE06. The band gap in HSE06 is 2.42 eV, and without phonons nothing is absorbed between the two.", "The transition across r²SCAN+rVV10's least direct gap, at the zone-boundary point k = (0, 0, 0.5), is forbidden or nearly so: its Kane energy 2|p|²/m is under 0.01 eV. The first transition at that point whose mean Kane energy is 1 eV or more lies 0.14 eV higher. But absorption is strong just above that gap, so the transition across the least direct gap doesn't describe the edge.", "Some polarisation reaches 1 per μm at 2.45 eV, and at 3.14 eV all of them do, a spread of 0.68 eV. The first polarisation lies at 16° from c and the last at 34° from c, 50° apart.", "Up to 9 eV, the mean ε₂, smoothed by 0.1 eV, has peaks of 7.5 at 2.7 eV, 2.0 at 4.4 eV and 3.8 at 6.6 eV.", "The mean index rises by 1.1188 from 656 to 486 nm, for an Abbe number of 1.1, which doesn't count, since the crystal absorbs at or near those wavelengths.", "Sunlight (AM1.5G) offers 7.2 mA/cm² above the band gap of 2.42 eV, of which a film 500 nm thick on a mirror, with no reflection at its front, absorbs 6.3. With only the radiative loss of a perfect absorber with that gap, a film's efficiency would be 12.3%.", "The remaining notes are on the crystal's structure and ground state.", "In our tests on crystals of molecules, so narrow a gap in r²SCAN+rVV10 was typically 25 to 40% narrower than HSE06's."]}, "run_times": {"this_property": ["HSE06 single point with band energies (65 atoms, 12 k-points, bands at 6 k-points): 57 s on 32 vCPUs (Intel Xeon).", "r²SCAN+rVV10 single point with independent-particle optics (65 atoms, 3×3×3 k-mesh, 290 bands, k·p interpolation between the k-points): 96 s on 16 vCPUs (Intel Xeon).", "r²SCAN+rVV10 single point with independent-particle optics (65 atoms, 3×3×3 k-mesh, 1 k-point for the optics, 92 empty bands): 62 s on 16 vCPUs (Intel Xeon).", "Together these used 73 vCPU-minutes."]}}